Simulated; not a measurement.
{"material": "amorphous SiO₂/largely crystalline HfO₂ with an oxide layer of 75% Sc and 25% Mo", "family": "dipole layers between amorphous silica and largely crystalline hafnia", "design": {"dopant": "Sc", "codopant": "Mo", "share": 25}, "added_cations_1e14_per_cm2": {"Mo": 1.81, "Sc": 5.44}, "method": "Learned potentials made this structure. NEP89 quenched the two films, and PET-MAD relaxed them, and then, with every mass set to 25 u, melted the middle of the stack at 5000 K, held it at 3200 K for 4.5 ps, cooled it to 1400 K in 9 ps and then to 100 K, and relaxed it. r²SCAN at 500 eV (PAW, Γ point, dipole correction) then relaxed it for up to 12 steps, towards 0.12 eV/Å. Atoms tagged 0 stayed where the potentials put them, and those tagged 2 moved as one body. The undoped stacks' and crystalline oxides' values were calculated beforehand in the DFT code, with the same PAW files. A threshold shift is the vacuum step of a blank, which is the same stack with a layer of HfO₂, less this stack's.", "check_against_measurements": "This method missed its check: for six elements, differences between mean shifts were 0.32 V off, where 0.25 was allowed and predicting no change gives 0.44. That supports a large change's direction, and not its size. The other quantities are unchecked. No measured shift was compared for Mo. Measured with Sc alone, in other stacks: −0.05 V for a whole film of its oxide, with fixed charge taken out (Adachi et al., ECS Transactions 11(4), 157, 2007).", "limits": "There is no silicon channel, gate metal or fixed charge, and the layer was put at the interface by hand. The potentials have no explicit long-range electrostatics. PET-MAD's energies favour large dipoles more than r²SCAN's do, so it probably exaggerates differences between layers. The slab's free faces can set its gap. The melt's height is fixed by an assumed volume for each oxide, which the added thickness mostly repeats.", "note": "This is one small glass. Its step scatters from glass to glass by 0.6 to 1.2 V, depending on the layer, so only the mean of many is a prediction. A state's shares are as the DFT code divides it among the atoms, and another division would give other shares.", "zero_of_the_shifts": "The blank only adds HfO₂ to HfO₂, which should shift nothing, yet its vacuum step lies 0.26 ± 0.05 V from that of the stack with no layer, for an unknown cause. So the zero of these shifts is unsure by about that much, and those from the blank were mostly more negative than the measured ones. This layer's mean shift is negative from the blank and positive from the stack with no layer, so the calculation doesn't show which way it moves a threshold.", "threshold_shift_of_all_cells_V": {"mean": -0.052, "standard_error": 0.078, "cells": 125, "mean_from_the_stack_with_no_layer": 0.204}, "r2SCAN": {"vacuum_step_hafnia_less_silica_eV": -1.22, "slab_gap_eV": 2.378, "highest_filled_state_shares": {"Si": 0.0, "O": 0.96, "Hf": 0.04, "Sc": 0.0, "Mo": 0.0}, "lowest_empty_state_shares": {"Si": 0.0, "O": 0.36, "Hf": 0.03, "Sc": 0.02, "Mo": 0.59}, "threshold_shift_V": -0.646, "largest_force_left_eV_per_angstrom": 0.096, "dopants": {"Mo": {"effective_coordination_number": 4.34, "oxygen_bond_angstrom": 1.849, "share_of_its_oxygens_on_Si": 0.1, "share_of_its_oxygens_on_Hf": 0.6}, "Sc": {"effective_coordination_number": 4.78, "oxygen_bond_angstrom": 2.074, "share_of_its_oxygens_on_Si": 0.44, "share_of_its_oxygens_on_Hf": 0.64}}, "Si_O_Si_bridges": 41, "oxygens_on_one_Si": 14, "O_O_bonds": 0}, "structure_from_the_learned_potentials": {"cell_angstrom": [10.5, 10.5, 29.0], "elements": "Si O O O O Si O Si O O O O O O O O Si O O O O Si Si O Si Si Si Si O O O O O O O O O Si O O O Si Si O O O Si O Si Si Si Si O O Si O O O O O O O Si Si O O Si Si O Si O O O O O O O Hf O O O O O O Hf Hf Hf Hf Hf Hf Hf O O Hf Hf Hf Hf Hf Hf Hf Hf Hf Hf O O O O O Hf O O O Hf O O Hf O O O O O O O O O O O O O Hf O O Hf O O O O O Hf O O O O O O O Sc Sc Mo Sc O O Sc O Sc O O Mo O O O O O O Sc O O", "tags": "00000110011001011111111110001000100000011011111001110100100101001111111022111212111212111222212111111221221221112122111222122212221122221112211211111111111111111111111", "positions_angstrom": [[9.438, 1.567, 7.324], [3.667, 6.087, 7.483], [10.252, 8.343, 5.703], [7.912, 2.169, 7.477], [0.241, 3.894, 8.605], [1.409, 4.966, 12.355], [6.969, 1.908, 13.979], [0.986, 3.529, 7.232], [6.335, 0.138, 7.238], [6.98, 5.775, 11.488], [6.056, 0.199, 11.245], [3.45, 8.221, 9.007], [4.907, 9.695, 5.346], [1.558, 2.314, 10.319], [9.073, 8.654, 8.203], [4.056, 1.965, 10.862], [4.654, 5.354, 14.342], [5.126, 5.659, 15.915], [2.687, 4.037, 11.943], [6.348, 2.803, 11.591], [1.424, 2.988, 16.193], [6.383, 7.023, 10.649], [7.018, 1.928, 15.637], [3.458, 5.977, 17.886], [10.185, 4.964, 9.695], [6.342, 1.71, 7.593], [2.511, 9.424, 8.416], [1.383, 8.343, 5.907], [4.258, 6.712, 13.641], [2.467, 2.821, 7.354], [5.47, 8.047, 7.287], [5.261, 2.635, 6.777], [9.359, 6.256, 12.659], [9.355, 0.16, 6.543], [1.267, 4.969, 6.558], [10.402, 2.577, 6.468], [9.43, 6.233, 8.943], [3.481, 10.419, 5.758], [10.253, 1.352, 8.718], [1.76, 10.294, 9.533], [5.408, 6.51, 9.451], [2.72, 5.62, 6.237], [6.738, 3.227, 13.079], [9.024, 4.35, 10.648], [5.993, 1.845, 9.165], [4.706, 9.741, 13.338], [2.681, 2.48, 11.479], [7.583, 8.795, 5.958], [6.082, 9.27, 6.423], [5.624, 1.663, 10.708], [5.904, 9.493, 12.319], [9.125, 7.731, 9.471], [2.229, 6.995, 5.473], [0.154, 0.54, 11.497], [9.071, 9.065, 6.614], [2.196, 9.582, 5.188], [2.285, 1.499, 12.709], [1.453, 8.596, 7.513], [3.56, 4.339, 5.57], [7.644, 7.834, 10.083], [3.37, 10.364, 7.399], [10.229, 8.25, 10.485], [4.518, 7.212, 8.296], [3.714, 2.834, 6.257], [0.429, 0.763, 14.351], [0.81, 5.392, 10.844], [1.1, 0.396, 12.882], [8.418, 5.149, 11.938], [5.828, 4.444, 13.67], [0.716, 0.967, 9.987], [8.182, 3.97, 13.036], [3.457, 1.497, 5.327], [0.146, 9.741, 21.785], [3.65, 1.967, 21.994], [1.928, 0.57, 19.768], [6.955, 8.32, 18.224], [0.113, 3.43, 18.321], [7.149, 0.495, 23.374], [5.24, 0.12, 18.699], [7.145, 9.741, 21.787], [0.168, 0.895, 17.891], [5.513, 5.744, 19.456], [3.368, 3.435, 18.025], [5.397, 6.902, 23.805], [4.503, 10.127, 16.675], [3.648, 0.494, 23.373], [0.054, 4.755, 19.772], [6.971, 9.727, 19.592], [10.419, 6.088, 14.829], [1.897, 8.332, 22.27], [8.898, 3.086, 22.29], [8.896, 4.46, 23.759], [1.899, 1.645, 23.81], [1.86, 7.256, 18.424], [5.398, 8.332, 22.27], [0.09, 9.966, 19.484], [1.781, 2.139, 18.396], [5.312, 7.009, 17.486], [8.691, 7.185, 18.164], [3.644, 4.636, 19.654], [3.617, 9.802, 19.703], [7.147, 5.752, 23.384], [3.647, 5.752, 23.384], [5.317, 8.668, 20.279], [8.897, 6.901, 23.805], [5.396, 9.706, 23.737], [8.997, 8.537, 19.904], [1.895, 4.46, 23.759], [5.399, 3.084, 22.291], [8.6, 0.491, 19.35], [7.223, 6.9, 14.612], [2.787, 9.376, 15.521], [0.147, 5.751, 23.383], [2.788, 0.696, 17.257], [3.646, 4.492, 21.805], [0.148, 0.495, 23.373], [8.888, 3.324, 20.209], [5.958, 0.805, 16.101], [0.021, 6.354, 18.509], [0.146, 4.493, 21.803], [5.397, 4.46, 23.758], [7.148, 4.494, 21.804], [1.838, 8.516, 20.084], [0.148, 1.97, 21.994], [8.9, 9.704, 23.738], [1.896, 6.901, 23.803], [5.456, 3.436, 20.237], [3.648, 7.215, 21.988], [0.146, 7.215, 21.986], [8.898, 8.331, 22.27], [9.222, 7.091, 16.202], [0.615, 8.886, 17.799], [1.899, 3.084, 22.29], [8.898, 1.644, 23.812], [7.147, 7.215, 21.987], [7.15, 1.97, 21.995], [3.417, 4.332, 14.576], [1.936, 3.301, 20.163], [2.726, 4.52, 16.361], [5.4, 1.644, 23.812], [1.899, 9.707, 23.738], [1.97, 5.802, 19.896], [9.972, 8.218, 14.109], [3.643, 9.74, 21.785], [7.176, 5.908, 17.566], [0.544, 4.207, 13.534], [7.341, 5.085, 15.739], [8.988, 2.157, 18.289], [6.986, 4.553, 19.655], [10.341, 2.815, 14.99], [7.241, 3.423, 18.382], [7.348, 9.266, 13.131], [0.303, 7.836, 12.234], [3.627, 8.516, 18.139], [3.351, 8.452, 13.84], [1.644, 9.342, 12.842], [8.461, 5.736, 19.771], [8.166, 8.394, 14.56], [1.542, 6.448, 13.094], [9.336, 4.545, 15.482], [5.578, 8.106, 11.53], [6.503, 3.391, 16.014], [8.033, 9.457, 15.861], [1.458, 6.075, 16.111], [1.218, 10.298, 16.28], [5.254, 8.391, 16.118], [8.593, 1.871, 16.181]]}, "structure_after_r2SCAN": {"cell_angstrom": [10.5, 10.5, 29.0], "elements": "Si O O O O Si O Si O O O O O O O O Si O O O O Si Si O Si Si Si Si O O O O O O O O O Si O O O Si Si O O O Si O Si Si Si Si O O Si O O O O O O O Si Si O O Si Si O Si O O O O O O O Hf O O O O O O Hf Hf Hf Hf Hf Hf Hf O O Hf Hf Hf Hf Hf Hf Hf Hf Hf Hf O O O O O Hf O O O Hf O O Hf O O O O O O O O O O O O O Hf O O Hf O O O O O Hf O O O O O O O Sc Sc Mo Sc O O Sc O Sc O O Mo O O O O O O Sc O O", "tags": "00000110011001011111111110001000100000011011111001110100100101001111111022111212111212111222212111111221221221112122111222122212221122221112211211111111111111111111111", "positions_angstrom": [[9.438, 1.567, 7.324], [3.667, 6.087, 7.483], [10.252, 8.343, 5.703], [7.912, 2.169, 7.477], [0.241, 3.894, 8.605], [1.31, 4.826, 12.315], [6.755, 1.712, 13.664], [0.986, 3.529, 7.232], [6.335, 0.138, 7.238], [6.903, 5.756, 11.434], [6.088, 0.13, 11.188], [3.45, 8.221, 9.007], [4.907, 9.695, 5.346], [1.618, 2.244, 10.288], [9.073, 8.654, 8.203], [4.104, 1.878, 11.064], [4.456, 5.17, 14.126], [5.108, 5.534, 15.596], [2.616, 3.943, 11.941], [6.508, 2.758, 11.342], [1.18, 2.48, 15.934], [6.324, 7.019, 10.63], [6.79, 1.762, 15.316], [3.226, 5.452, 17.576], [10.141, 4.948, 9.686], [6.342, 1.71, 7.593], [2.511, 9.424, 8.416], [1.383, 8.343, 5.907], [4.028, 6.514, 13.406], [2.467, 2.821, 7.354], [5.47, 8.047, 7.287], [5.261, 2.635, 6.777], [9.225, 6.195, 12.676], [9.355, 0.16, 6.543], [1.267, 4.969, 6.558], [10.402, 2.577, 6.468], [9.43, 6.233, 8.943], [3.481, 10.419, 5.758], [10.253, 1.352, 8.718], [1.754, 10.26, 9.541], [5.361, 6.479, 9.449], [2.72, 5.62, 6.237], [6.562, 3.131, 12.9], [8.986, 4.326, 10.659], [5.841, 1.77, 9.108], [4.784, 9.693, 13.37], [2.665, 2.378, 11.519], [7.583, 8.795, 5.958], [6.082, 9.27, 6.423], [5.637, 1.592, 10.669], [5.966, 9.471, 12.31], [9.073, 7.724, 9.468], [2.229, 6.995, 5.473], [0.073, 0.517, 11.409], [9.071, 9.065, 6.614], [2.196, 9.582, 5.188], [2.172, 1.387, 12.714], [1.453, 8.596, 7.513], [3.56, 4.339, 5.57], [7.57, 7.821, 10.026], [3.37, 10.364, 7.399], [10.118, 8.218, 10.552], [4.518, 7.212, 8.296], [3.714, 2.834, 6.257], [0.208, 0.452, 14.175], [0.761, 5.364, 10.833], [1.004, 0.248, 12.762], [8.293, 5.1, 11.916], [5.419, 4.202, 13.253], [0.714, 0.942, 9.954], [7.937, 4.002, 13.071], [3.457, 1.497, 5.327], [-0.274, 9.283, 21.423], [3.231, 1.509, 21.631], [1.453, 0.133, 19.566], [6.618, 7.85, 17.95], [-0.253, 2.958, 17.965], [6.73, 0.036, 23.011], [4.932, -0.325, 18.34], [6.725, 9.282, 21.424], [-0.171, 0.419, 17.554], [5.169, 5.323, 19.214], [3.043, 2.916, 17.755], [4.977, 6.443, 23.442], [4.278, 9.944, 16.309], [3.229, 0.035, 23.01], [-0.298, 4.273, 19.426], [6.565, 9.306, 19.271], [10.248, 5.794, 14.686], [1.478, 7.874, 21.907], [8.478, 2.627, 21.927], [8.476, 4.001, 23.396], [1.479, 1.186, 23.447], [1.534, 6.739, 18.065], [4.978, 7.873, 21.907], [-0.266, 9.491, 19.161], [1.416, 1.66, 18.146], [4.963, 6.722, 17.246], [8.352, 6.715, 18.033], [3.35, 4.17, 19.332], [3.173, 9.368, 19.277], [6.727, 5.293, 23.021], [3.227, 5.294, 23.021], [4.88, 8.241, 19.899], [8.477, 6.442, 23.442], [4.976, 9.248, 23.374], [8.626, 8.064, 19.628], [1.476, 4.001, 23.396], [4.979, 2.625, 21.928], [8.244, 0.001, 19.016], [6.978, 6.824, 14.296], [2.599, 9.259, 15.162], [-0.273, 5.292, 23.02], [2.519, 0.094, 17.274], [3.226, 4.033, 21.442], [-0.271, 0.036, 23.01], [8.484, 2.842, 19.828], [5.69, 0.734, 15.863], [-0.34, 5.877, 18.198], [-0.273, 4.035, 21.44], [4.977, 4.001, 23.395], [6.728, 4.035, 21.441], [1.442, 8.072, 19.724], [-0.272, 1.512, 21.631], [8.481, 9.246, 23.375], [1.476, 6.442, 23.44], [5.073, 2.979, 19.861], [3.228, 6.757, 21.625], [-0.273, 6.756, 21.623], [8.478, 7.872, 21.907], [8.781, 6.665, 15.962], [0.278, 8.408, 17.455], [1.48, 2.625, 21.927], [8.479, 1.185, 23.449], [6.727, 6.756, 21.624], [6.73, 1.511, 21.632], [3.235, 4.16, 14.496], [1.518, 2.854, 19.83], [2.375, 4.063, 16.175], [4.981, 1.186, 23.449], [1.479, 9.248, 23.375], [1.629, 5.321, 19.522], [9.976, 8.052, 14.236], [3.223, 9.282, 21.422], [6.89, 5.374, 17.481], [0.361, 4.02, 13.394], [7.249, 5.014, 15.489], [8.621, 1.693, 17.997], [6.638, 4.12, 19.254], [10.038, 2.478, 14.828], [6.812, 2.902, 18.039], [7.44, 9.203, 13.025], [0.229, 7.707, 12.262], [3.245, 7.966, 17.816], [3.368, 8.349, 13.566], [1.602, 9.218, 12.62], [8.17, 5.255, 19.561], [8.082, 8.18, 14.469], [1.383, 6.261, 13.133], [9.213, 4.238, 15.364], [5.533, 8.088, 11.544], [6.418, 3.291, 15.566], [7.788, 9.166, 15.805], [1.208, 5.738, 16.047], [0.891, 9.813, 16.018], [4.97, 8.177, 15.919], [8.34, 1.567, 15.858]]}, "run_times": ["melt and quench of 2 cells with the learned potential PET-MAD, 64 runs (167 atoms): 2,486 to 5,265 s each on 4 vCPUs (AMD EPYC, Intel Xeon).", "r²SCAN relaxation, 127 runs (167 atoms): 100 to 968 s each on 16 vCPUs (AMD EPYC, Intel Xeon).", "HSE06 single point, 4 runs (167 atoms): 435 to 449 s each on 16 vCPUs (AMD EPYC)."]}